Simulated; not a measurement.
{"material": "amorphous In₅₀Hf₂₆Zr₂₄ oxide", "nominal_atomic_percent": {"Hf": 9.45, "In": 18.18, "O": 63.64, "Zr": 8.73}, "how_its_cells_were_made": "The learned potential PET-MAD-S 1.6 cooled 6 melts of about 99 atoms (starting temperature 4100 to 4500 K) at 91 to 99 K/ps, with its pressure corrected to DFT's, to 45% of their starting temperature, and then to 300 K in a few ps. VASP, in r²SCAN+rVV10 without spin, then relaxed each glass's atoms and volume at 0 K. Springs kept the hot anions from pairing. So fast a quench leaves more disorder than a real glass has, and the composition may really crystallise or unmix.", "cell": "Number 5 of 6. One cell's values scatter about the glass's.", "atoms_in_the_cell": {"Hf": 10, "In": 18, "O": 63, "Zr": 8}, "structure": {"method": "A learned potential's quench, last relaxed in r²SCAN+rVV10 by our DFT code.", "cubic_cell_side_angstrom": 10.87, "positions_angstrom": {"Hf": [[10.22, 1.13, 0.79], [7.92, 0.66, 9.23], [0.33, 1.82, 8.51], [8.53, 6.1, 8.02], [0.04, 6.76, 0.0], [8.35, 8.85, 5.03], [10.05, 3.93, 5.22], [3.35, 1.95, 7.31], [8.81, 6.82, 2.64], [10.36, 9.59, 2.76]], "In": [[4.68, 0.07, 2.1], [5.28, 3.19, 9.88], [1.71, 1.41, 3.64], [5.01, 4.65, 2.17], [1.19, 8.55, 5.03], [2.49, 5.29, 4.91], [6.73, 8.53, 7.77], [5.82, 6.61, 5.11], [4.63, 2.7, 4.3], [0.01, 4.15, 2.12], [4.61, 5.09, 7.39], [7.51, 9.41, 0.87], [2.48, 2.18, 0.26], [3.03, 5.66, 10.62], [1.12, 4.98, 7.89], [10.31, 9.08, 7.86], [1.62, 9.58, 10.66], [7.06, 3.47, 6.54]], "O": [[6.47, 6.29, 7.15], [10.32, 5.84, 8.97], [3.87, 1.54, 9.53], [7.91, 10.86, 4.74], [0.58, 3.08, 4.03], [0.55, 10.37, 1.32], [8.91, 10.64, 10.82], [0.97, 7.94, 6.99], [4.16, 9.32, 3.31], [10.43, 2.42, 6.64], [5.26, 3.08, 7.76], [7.7, 6.94, 4.33], [8.34, 9.0, 2.89], [1.01, 0.86, 10.22], [2.9, 3.94, 6.68], [3.77, 6.56, 6.15], [6.62, 4.69, 0.81], [3.23, 1.48, 2.21], [6.41, 10.21, 9.91], [7.63, 10.37, 7.52], [2.01, 7.63, 0.7], [3.26, 1.43, 5.27], [6.69, 0.21, 1.8], [6.16, 8.8, 5.62], [4.65, 0.26, 7.28], [1.75, 0.94, 7.52], [8.73, 7.86, 6.96], [8.89, 2.7, 1.71], [2.12, 7.09, 3.73], [1.18, 5.16, 0.63], [0.82, 2.38, 1.51], [9.41, 5.44, 0.86], [10.15, 8.01, 4.17], [3.32, 4.1, 3.44], [7.28, 7.36, 1.22], [4.85, 5.28, 9.44], [8.37, 2.54, 4.92], [7.88, 1.99, 7.66], [9.86, 0.26, 8.29], [7.63, 7.52, 9.4], [10.21, 7.85, 1.54], [4.55, 6.66, 0.8], [9.48, 0.53, 2.65], [6.16, 2.98, 2.87], [0.6, 5.23, 5.91], [0.03, 8.46, 9.74], [2.6, 9.56, 8.85], [1.04, 10.31, 3.91], [9.71, 5.13, 3.53], [9.63, 2.35, 9.99], [2.43, 6.35, 8.74], [6.99, 2.19, 10.32], [4.81, 8.43, 8.48], [9.96, 9.94, 5.92], [5.55, 0.78, 4.14], [3.79, 10.01, 0.4], [3.09, 9.19, 5.87], [1.62, 3.33, 9.05], [5.59, 4.34, 5.38], [8.73, 4.74, 6.59], [7.57, 4.9, 9.35], [3.85, 3.76, 0.5], [4.82, 6.45, 3.3]], "Zr": [[4.71, 10.26, 5.4], [8.95, 0.85, 6.29], [4.45, 10.35, 9.35], [2.94, 8.02, 7.59], [8.33, 3.72, 0.04], [6.37, 6.35, 10.51], [3.48, 7.69, 2.37], [7.6, 1.46, 3.18]]}}, "density": {"method": "The volume that VASP's r²SCAN+rVV10 gave after the learned potential's quench.", "known_error": "It was 4% from the measured density (root mean square) in 45 oxide glasses and dense films.", "g_per_cm3": 7.23}, "thermal_conductivity": {"method": "Calculated by the harmonic theory of Allen and Feldman, in r²SCAN+rVV10 without spin, by our plane-wave PAW DFT code. That relaxed the cell's atoms again at its volume, to 0.003 eV/Å, and found its force constants by perturbation theory, at 500 eV and Γ. They were interpolated to 4×4×4 wavevectors, with the long-ranged forces of the Born charges. A mode's diffusivity sums its couplings to the others by the heat flux, and we gave that sum's delta function a Gaussian's standard deviation of 1.1 meV, which is four spacings of the lower half of the modes. The modes have Bose–Einstein statistics, and the structure is frozen at every temperature. Anharmonicity, the long free paths of sound waves, any electrons' heat and a film's interfaces are left out.", "known_error": "It usually reads low, and it failed its check on films. For about 55 bulk oxide glasses at room temperature, it gave a median 0.8 of the measured value, and 0.65 to 1.1 for eight in ten. About a quarter of those were measured as diffusivities, which we multiplied by our own heat capacities. For 19 oxide and nitride films the median was 0.8 too, but that range was 0.5 to 1.6, and it predicted the changes between one laboratory's films no better than assuming none. In–Zn and In–Ga–Zn oxides read 0.45 to 0.75, and no oxide of Hf or Zr could be checked. Other temperatures are nearly unchecked, and the cold values can be much lower still, as Si₃N₄'s was at 100 K.", "at_300_k_w_per_m_k": 0.815, "along_x_y_and_z_at_300_k_w_per_m_k": [0.773, 0.823, 0.848], "by_temperature_w_per_m_k": {"100 K": 0.431, "150 K": 0.581, "200 K": 0.688, "250 K": 0.763, "300 K": 0.815, "400 K": 0.878, "500 K": 0.913, "600 K": 0.933}}, "dielectric_response": {"method": "Perturbation theory in r²SCAN+rVV10 by our DFT code, on a shifted 2×2×2 mesh, with the ions' part from the harmonic modes at Γ. One soft mode can dominate that part in a cell.", "known_error": "These weren't themselves checked against measurements. In 356 oxide cells both constants were a median 2% above those of a method in VASP, whose static constant erred by about 25% against measured oxides. That one was 1.6 to 1.8 times too high for five of nine films with much La or Zr, and only 0.4 to 0.6 of the four highest measured constants, those of Nb₂O₅, SrTa₂O₆, LaLuO₃ and a bismuth borate.", "electronic_dielectric_constant": 4.38, "static_dielectric_constant": 26.4, "mean_born_charges_e": {"Hf": 4.95, "In": 3.36, "O": -2.39, "Zr": 5.09}}, "run_times": ["r²SCAN+rVV10 relaxation, perturbation theory with a field and Allen–Feldman sums in our DFT code (99 atoms): 820 s on 16 vCPUs (AMD EPYC)."]}